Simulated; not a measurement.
{"formula": "YMgAg", "space_group": "Pnma", "property": "Bader charges", "method": {"name": "r²SCAN, with Bader's analysis of the density", "program": "our DFT code", "known_error": "In our tests on over 100 crystals, our DFT code's and VASP's mean charges of an element differed by 0.01 e in the median, and by about 0.3 e at most, in perchlorates, where our DFT code's match a calculation with all the electrons."}, "notes": ["A Bader charge is not an oxidation state: in a salt it's usually smaller, and in an alloy it also counts how the atoms share the space.", "Our own script averages the atoms' charges, and gives any maximum of the density on a bond between two like atoms of a non-metal or metalloid to those atoms.", "Electrons between the atoms, as in an electride, count as an atom's unless the density has a maximum there."], "values": {"mean_charges_e": {"Y": 1.5, "Mg": 1.3, "Ag": -2.8}, "mean_basin_volumes_Å3": {"Y": 19.0, "Mg": 8.8, "Ag": 42.3}}, "structure": {"cell": {"a": 7.121, "b": 4.675, "c": 8.428}, "sites": [["Y", "4c", 0.037, 0.25, 0.1763], ["Mg", "4c", 0.1412, 0.25, 0.5569], ["Ag", "4c", 0.2575, 0.25, 0.8743]], "relaxed_in": "r²SCAN", "starting_structure": "a calculated one from the Alexandria database"}, "ground_state": {"method": "r²SCAN", "program": "our DFT code", "energy_above_hull_meV_per_atom": 25, "magnetic_order": "none"}, "notes_on_the_results": {"notes": ["The remaining notes are on the crystal's structure and ground state.", "The crystal lies 25 meV per atom above another structure of this formula, a measured one (COD 1509459) in space group P-62m."]}, "run_times": {"this_property": ["Our DFT code, r²SCAN single point with Bader charges (12 atoms, 320 k-points): 15 s on 16 vCPUs (Intel Xeon)."]}}